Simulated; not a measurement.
{"formula": "KScHBP2O9", "space_group": "P-1", "property": "spin–orbit splittings at the band edges", "method": {"name": "r²SCAN with spin–orbit coupling", "program": "dft", "known_error": "In our tests on 11 semiconductors with no atom heavier than tellurium, r²SCAN's split-off energies were typically 5% under the measured ones (in Carrier and Wei, arXiv:cond-mat/0403409), while its gaps are usually too narrow, and its spin splittings have had only one test against measurement (Sakano et al., arXiv:1205.3005)."}, "notes": ["The bands, and so the gap, were made self-consistent with spin–orbit coupling, with no atom moved.", "The crystal has an inversion, which with time reversal keeps every level twofold, so no band's spins are split.", "Coordinates of k are in the reciprocal axes of the conventional cell.", "The remaining notes are on the crystal's structure and ground state.", "The gap in r²SCAN is typically 20 to 30% too narrow, by our tests."], "structure": {"cell": {"a": 5.277, "b": 8.327, "c": 8.33, "alpha": 88.69, "beta": 79.77, "gamma": 86.8}, "sites": [["K", "2i", 0.2208, 0.3205, 0.119], ["Sc", "2i", 0.2201, 0.8027, 0.1983], ["H", "2i", 0.0911, 0.8741, 0.5222], ["B", "2i", 0.3909, 0.7289, 0.5613], ["P", "2i", 0.2868, 0.9427, 0.8068], ["P", "2i", 0.3073, 0.426, 0.7015], ["O", "2i", 0.0384, 0.998, 0.7445], ["O", "2i", 0.0614, 0.3646, 0.8], ["O", "2i", 0.2202, 0.8043, 0.4568], ["O", "2i", 0.2212, 0.8264, 0.952], ["O", "2i", 0.2432, 0.6059, 0.6647], ["O", "2i", 0.3732, 0.3387, 0.5353], ["O", "2i", 0.437, 0.0812, 0.8475], ["O", "2i", 0.4691, 0.8467, 0.6679], ["O", "2i", 0.4677, 0.5921, 0.2063]], "relaxed_in": "r²SCAN", "starting_structure": "a measured one from the Crystallography Open Database"}, "values": {"r²SCAN_gap_without_the_coupling_eV": 5.59, "r²SCAN_gap_with_the_coupling_eV": 5.59, "valence_top_at": "zone-boundary point k = (0, 0.5, 0)", "conduction_bottom_at": "near k = (0.28, −0.22, 0.06)", "valence_spin_splitting_meV": 0, "valence_spin_splitting_coefficient_α_eV_Å": 0, "conduction_spin_splitting_meV": 0, "conduction_spin_splitting_coefficient_α_eV_Å": 0}, "ground_state": {"method": "r²SCAN", "program": "dft", "energy_above_hull_meV_per_atom": 0, "magnetic_order": "none"}, "notes_on_the_results": {"notes": ["Without the coupling, neither edge is a threefold level that lies clear of the other bands, so no split-off energy is given."]}, "run_times": {"this_property": ["r²SCAN+SOC single point with band energies (30 atoms, 32 k-points, with a search for the band edges over many further k-points): 33 s on 16 vCPUs (AMD EPYC)."]}}